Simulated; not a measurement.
{"formula": "Pd6AuAs", "space_group": "C2/m", "property": "Bader charges", "method": {"name": "r²SCAN, with Bader's analysis of the density", "program": "our DFT code", "known_error": "In our tests on over 100 crystals, our DFT code's and VASP's mean charges of an element differed by 0.01 e in the median, and by about 0.3 e at most, in perchlorates, where our DFT code's match a calculation with all the electrons."}, "notes": ["A Bader charge is not an oxidation state: in a salt it's usually smaller, and in an alloy it also counts how the atoms share the space.", "Our own script averages the atoms' charges, and gives any maximum of the density on a bond between two like atoms of a non-metal or metalloid to those atoms.", "Electrons between the atoms, as in an electride, count as an atom's unless the density has a maximum there.", "The values leave out spin–orbit coupling."], "structure": {"cell": {"a": 9.042, "b": 4.267, "c": 6.902, "beta": 112.21}, "sites": [["Pd", "4i", 0.219, 0, 0.3802], ["Pd", "4i", 0.2472, 0, 0.8572], ["Pd", "4i", 0.4828, 0, 0.2745], ["Au", "2a", 0, 0, 0], ["As", "2c", 0, 0, 0.5]], "relaxed_in": "r²SCAN", "starting_structure": "a calculated one from the Alexandria database"}, "values": {"mean_charges_e": {"Pd": -0.02, "Au": -0.17, "As": 0.3}, "mean_basin_volumes_Å3": {"Pd": 15.3, "Au": 18.0, "As": 13.7}}, "ground_state": {"method": "r²SCAN", "program": "our DFT code", "energy_above_hull_meV_per_atom": 50, "magnetic_order": "none"}, "run_times": {"this_property": ["Our DFT code, r²SCAN single point with Bader charges (8 atoms, 720 k-points): 19 s on 16 vCPUs (AMD EPYC)."]}}